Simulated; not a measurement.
{"formula": "BaMg2PtGe", "space_group": "I4mm", "property": "orbital make-up of the electronic states", "method": {"name": "r²SCAN, with Löwdin's projections of the states", "program": "our DFT code", "known_error": "In our tests on 61 crystals, our DFT code and VASP agreed within 0.05 eV on a centre and 1 point on a share nine times in ten, but another choice of orbitals often changes a share by 10 to 60% of itself, and typically moves a centre by 0.1 eV, or by 0.3 for an early metal's d and 0.7 for a metal's p."}, "notes": ["Our DFT code projects the states on free atoms' orbitals, made orthogonal by Löwdin's method, and our own script averages over energy, so counts and shares are approximate.", "A shell's centre is the mean energy of the middle 80% of its filled states, over all its element's atoms, and its marks are the means around their 10% and 90% points. Its count includes its share of the bonds, so a formally empty shell has one too.", "Energies are from the Fermi level, and states are counted down to −12 eV, or −17 for Ba 5p, Ge 4s and Ge 4p. A shell may have gaps between its marks, so its centre is a mean and needn't be a level. Weight in a distant band can pull a mark far out, and the centre too.", "Densities of states are of both spins, and are converged to about 5%, except beside narrow peaks and in dips. Those at the Fermi level are averaged over about 0.1 eV, so beside a steep edge they take in its tail.", "The rest of the states lies in shells that aren't named, such as most elements' outer s, or in no orbital, as between the atoms. Most metals' empty p shells aren't projected on, so their neighbours' counts and shares take in part of that weight.", "The empty d shell of Ba is projected on for the shares, and not for the counts.", "The d shell of Ba is wide enough to take in part of the neighbours' states, so its weight at the Fermi level can be too high.", "These states are calculated without spin–orbit coupling, which would split Ba 5p and Pt 5d."], "values": {"filled_shells": {"Ba 5p": {"electrons_per_atom": 6.0, "centre_eV": -13.51, "lower_mark_eV": -13.6, "upper_mark_eV": -13.0}, "Pt 5d": {"electrons_per_atom": 9.5, "centre_eV": -2.93, "lower_mark_eV": -3.6, "upper_mark_eV": -2.0}, "Ge 4s": {"electrons_per_atom": 1.7, "centre_eV": -8.12, "lower_mark_eV": -8.8, "upper_mark_eV": -3.7}, "Ge 4p": {"electrons_per_atom": 4.1, "centre_eV": -1.89, "lower_mark_eV": -4.3, "upper_mark_eV": -0.4}}, "states_at_the_fermi_level_per_eV_per_atom": 0.46, "mean_states_per_eV_per_atom_in_ranges_from_the_fermi_level": {"−1.5 to 0 eV": 0.5, "−0.3 to 0 eV": 0.36, "0 to 0.3 eV": 0.41, "0 to 1.5 eV": 0.38}, "shares_at_the_fermi_level_percent": {"Ba 5d": 29, "Ge 4p": 26, "Pt 5d": 6, "Ge 4s": 1, "the rest": 37}, "states_at_the_fermi_level_per_eV_per_atom_of_its_element": {"Ba 5d": 0.67, "Pt 5d": 0.14, "Ge 4s": 0.033, "Ge 4p": 0.6}}, "structure": {"cell": {"a": 4.558, "c": 11.428}, "sites": [["Ba", "2a", 0, 0, 0], ["Mg", "4b", 0, 0.5, 0.2472], ["Pt", "2a", 0, 0, 0.3833], ["Ge", "2a", 0, 0, 0.6079]], "relaxed_in": "r²SCAN", "starting_structure": "a calculated one from the Open Quantum Materials Database"}, "ground_state": {"method": "r²SCAN", "program": "our DFT code", "energy_above_hull_meV_per_atom": 74, "magnetic_order": "none"}, "notes_on_the_results": {"notes": ["Within 1.5 eV of the Fermi level the density of states, per eV and atom and averaged over about 0.1 eV, is highest (0.88) at −0.75 eV. It stays above half of that from −1.03 to −0.43 eV. Within 1.5 eV of the Fermi level it is lowest (0.30) at −0.25 eV."]}, "run_times": {"this_property": ["Our DFT code, r²SCAN single point with density of states, 2 runs (5 atoms, 9×9×9 k-mesh, 16×16×16 k-mesh for the density of states): 16 to 17 s each on 16 vCPUs (AMD EPYC).", "Of these, the runs added for the analysis of the shells (methods run: r²SCAN) used 4.5 vCPU-minutes.", "Of these, the runs added for the analysis of the Fermi level (methods run: r²SCAN) used 4.3 vCPU-minutes.", "A calculation may also rest on runs that weren't added for it."]}}